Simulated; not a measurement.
{"material": "amorphous La₀.₈Al₀.₂O₁.₅ on Ge", "family": "amorphous insulators on silicon, germanium and other cubic channels", "design": {"channel": "Ge", "host": "La", "guest": "Al", "share": 0.2, "nitrogen": 0}, "what": "one cell of amorphous La₀.₈Al₀.₂O₁.₅", "formula": "Al8La32O60", "method": "Quenched from the melt with the learned potential PET-MAD, which also gave the vibrations, and relaxed with its cell in r²SCAN (our DFT code). The gap with vibrations is from one snapshot, so its difference from the gap at rest is noisy. A gap is at Γ. It passes over one filled level for every 20 anions, and up to as many empty ones that are spread over fewer than ten atoms. The optical permittivity is from r²SCAN in VASP.", "check_against_measurements": {"summary": "This method failed its check, against internal photoemission from one group on 12 channels and photoemission from seven groups on silicon. Between channels, a change in the insulator's conduction edge over the channel's valence edge was 0.68 eV off (root mean square), where 0.5 was allowed and predicting no change gives 0.70. A change of insulator was 0.69 eV off for electrons, against 0.64, and 0.87 for holes, against 0.92. Without silica, both were about twice as far off as predicting no change. Against internal photoemission, the conduction edges of insulators other than silica lay 0.5 eV too low on silicon, on average, and 0.5 eV too high on germanium. Barriers for holes were 0.7 eV too high on average, and Al₂O₃'s and HfO₂'s on silicon 0.9 to 2.3 eV too high. Nine of the alloy channels weren't compared, SiGe among them. The channel's gap, which the barrier for electrons subtracts, is unchecked, as are the density, the permittivity and the bonds.", "properties": {}}, "caveats": ["By our own rule, a cell is partly crystallised if its cations' strongest Bragg peak is over half a perfect crystal's. Glassy ones have 0.15 to 0.4 of it, and some lie between.", "The hybrid's gaps of these glasses can miss those of real films by about 2 eV either way. Silica's is 9.9 eV against a measured 8.9 (Afanas'ev and Stesmans, 2000)."], "quench_ps": 14.1, "partly_crystallised": false, "density_g_cm3": 5.525, "optical_permittivity_zz": 3.901, "gap_ev": {"r2scan": 3.725, "hse06": 4.73, "dielectric_dependent_pbe0": 5.522, "dielectric_dependent_pbe0_with_vibrations": 5.237}, "cations": {"Al": {"anions_around": 4.0, "median_bond_angstrom": 1.772}, "La": {"anions_around": 6.469, "median_bond_angstrom": 2.479}}, "largest_force_left_ev_angstrom": 0.049, "structure_from_learned_potential": {"lattice_angstrom": [[11.835, 0.0, 0.0], [0.0, 11.835, 0.0], [0.0, 0.0, 11.835]], "sites_fractional": [["O", 0.3009, 0.7073, 0.8865], ["La", 0.063, 0.9381, 0.5591], ["La", 0.5072, 0.0139, 0.815], ["O", 0.7676, 0.2016, 0.1172], ["Al", 0.5447, 0.0272, 0.3726], ["O", 0.1147, 0.3034, 0.393], ["La", 0.9957, 0.827, 0.1066], ["Al", 0.3854, 0.4906, 0.2212], ["O", 0.4341, 0.8439, 0.7095], ["La", 0.5417, 0.7684, 0.2681], ["La", 0.5708, 0.2287, 0.587], ["O", 0.7277, 0.8437, 0.7428], ["O", 0.8668, 0.9126, 0.5415], ["O", 0.188, 0.0985, 0.5227], ["O", 0.1654, 0.159, 0.8415], ["La", 0.8611, 0.6321, 0.3089], ["O", 0.9188, 0.2564, 0.6867], ["O", 0.5882, 0.4299, 0.6279], ["La", 0.1633, 0.7, 0.3192], ["O", 0.5093, 0.1882, 0.0568], ["O", 0.9118, 0.4384, 0.2846], ["La", 0.8523, 0.7052, 0.6657], ["O", 0.3255, 0.5742, 0.6016], ["O", 0.1117, 0.9174, 0.929], ["O", 0.583, 0.4269, 0.8659], ["O", 0.7719, 0.6553, 0.4978], ["O", 0.0069, 0.9796, 0.7539], ["O", 0.2739, 0.1632, 0.3009], ["O", 0.4959, 0.8371, 0.9277], ["La", 0.1268, 0.5737, 0.6763], ["La", 0.2843, 0.9606, 0.3269], ["La", 0.3302, 0.2275, 0.9611], ["O", 0.6303, 0.0484, 0.6431], ["O", 0.977, 0.7924, 0.3068], ["O", 0.4259, 0.1986, 0.7767], ["O", 0.0991, 0.5537, 0.4624], ["La", 0.2327, 0.5424, 0.9846], ["O", 0.85, 0.387, 0.9108], ["La", 0.7507, 0.31, 0.2974], ["La", 0.6483, 0.0335, 0.1198], ["O", 0.6663, 0.5972, 0.2701], ["O", 0.2804, 0.3947, 0.8638], ["O", 0.1466, 0.3737, 0.6379], ["La", 0.615, 0.5345, 0.4658], ["Al", 0.0286, 0.8435, 0.823], ["O", 0.6681, 0.9437, 0.3597], ["La", 0.968, 0.3731, 0.5153], ["La", 0.2537, 0.2092, 0.6667], ["Al", 0.4335, 0.749, 0.8253], ["O", 0.7559, 0.5989, 0.8113], ["La", 0.9025, 0.57, 0.9739], ["La", 0.9504, 0.1581, 0.1217], ["O", 0.0725, 0.04, 0.3461], ["La", 0.0955, 0.4154, 0.2153], ["O", 0.9513, 0.125, 0.9226], ["O", 0.3881, 0.3133, 0.5717], ["La", 0.6659, 0.2871, 0.9719], ["La", 0.3047, 0.8719, 0.013], ["O", 0.3509, 0.033, 0.944], ["O", 0.9254, 0.7738, 0.9019], ["O", 0.2569, 0.5303, 0.2822], ["O", 0.8753, 0.9761, 0.144], ["La", 0.6518, 0.874, 0.5608], ["La", 0.4282, 0.4481, 0.7364], ["O", 0.4719, 0.014, 0.2415], ["O", 0.6399, 0.8476, 0.1201], ["Al", 0.151, 0.16, 0.389], ["O", 0.1912, 0.8592, 0.1734], ["La", 0.2736, 0.4352, 0.4639], ["Al", 0.6101, 0.5412, 0.1405], ["La", 0.7705, 0.4035, 0.7181], ["Al", 0.6252, 0.5658, 0.876], ["La", 0.3717, 0.7675, 0.5397], ["La", 0.8725, 0.9785, 0.3483], ["O", 0.7597, 0.3708, 0.4893], ["O", 0.9369, 0.5163, 0.6562], ["O", 0.0865, 0.5949, 0.1181], ["O", 0.3564, 0.7702, 0.3247], ["La", 0.0303, 0.323, 0.8478], ["O", 0.5454, 0.7182, 0.4696], ["O", 0.6899, 0.2309, 0.7665], ["La", 0.708, 0.8065, 0.943], ["O", 0.6807, 0.0179, 0.9224], ["O", 0.0559, 0.7663, 0.6993], ["O", 0.8591, 0.6892, 0.1202], ["O", 0.3356, 0.3853, 0.1242], ["Al", 0.0689, 0.0529, 0.8701], ["O", 0.5796, 0.1735, 0.381], ["O", 0.0761, 0.3126, 0.0541], ["O", 0.0748, 0.5284, 0.872], ["O", 0.1952, 0.8328, 0.473], ["La", 0.444, 0.241, 0.2376], ["O", 0.5142, 0.6296, 0.8022], ["O", 0.6287, 0.3952, 0.146], ["La", 0.8071, 0.0787, 0.7565], ["O", 0.6604, 0.603, 0.0142], ["O", 0.468, 0.5931, 0.155], ["O", 0.457, 0.9582, 0.4695], ["O", 0.8773, 0.1724, 0.3191], ["O", 0.4523, 0.426, 0.3398]]}, "structure_after_r2scan": {"lattice_angstrom": [[11.997, -0.388, 0.227], [-0.388, 11.926, 0.146], [0.227, 0.146, 11.826]], "sites_fractional": [["O", 0.3045, 0.6984, 0.8707], ["La", 0.0648, 0.9356, 0.5521], ["La", 0.5104, 0.0293, 0.8225], ["O", 0.7582, 0.1974, 0.1218], ["Al", 0.5458, 0.0315, 0.3738], ["O", 0.122, 0.2992, 0.3958], ["La", 0.9918, 0.8236, 0.1084], ["Al", 0.3854, 0.4849, 0.2147], ["O", 0.4569, 0.8418, 0.7031], ["La", 0.542, 0.7627, 0.2655], ["La", 0.5707, 0.237, 0.5913], ["O", 0.728, 0.8396, 0.7351], ["O", 0.8688, 0.8972, 0.5334], ["O", 0.1872, 0.1056, 0.533], ["O", 0.1639, 0.1638, 0.8452], ["La", 0.8635, 0.6216, 0.3175], ["O", 0.9151, 0.2599, 0.6903], ["O", 0.5935, 0.4406, 0.6356], ["La", 0.1685, 0.6942, 0.3102], ["O", 0.5118, 0.1858, 0.0462], ["O", 0.9161, 0.4314, 0.3099], ["La", 0.8457, 0.7063, 0.6549], ["O", 0.3273, 0.5811, 0.5991], ["O", 0.0992, 0.92, 0.9214], ["O", 0.5656, 0.4252, 0.8752], ["O", 0.7654, 0.6328, 0.4998], ["O", 0.0002, 0.9837, 0.7485], ["O", 0.2803, 0.1598, 0.3048], ["O", 0.482, 0.849, 0.9298], ["La", 0.1239, 0.5837, 0.6694], ["La", 0.287, 0.9604, 0.3167], ["La", 0.3364, 0.2323, 0.957], ["O", 0.6311, 0.0556, 0.644], ["O", 0.9783, 0.7856, 0.3061], ["O", 0.4248, 0.197, 0.7677], ["O", 0.1071, 0.5525, 0.4597], ["La", 0.2287, 0.5371, 0.979], ["O", 0.8522, 0.3877, 0.9105], ["La", 0.7552, 0.294, 0.3127], ["La", 0.6429, 0.0296, 0.1134], ["O", 0.6684, 0.5987, 0.2761], ["O", 0.2803, 0.3925, 0.8569], ["O", 0.1415, 0.3792, 0.6422], ["La", 0.5975, 0.5377, 0.4654], ["Al", 0.0126, 0.8486, 0.8186], ["O", 0.667, 0.9551, 0.3596], ["La", 0.9744, 0.3698, 0.5183], ["La", 0.2549, 0.2187, 0.6699], ["Al", 0.4415, 0.7532, 0.8254], ["O", 0.7555, 0.5908, 0.8079], ["La", 0.8976, 0.5735, 0.9629], ["La", 0.9411, 0.162, 0.1112], ["O", 0.0748, 0.0356, 0.3623], ["La", 0.0911, 0.4138, 0.22], ["O", 0.9477, 0.1268, 0.9147], ["O", 0.3916, 0.336, 0.5766], ["La", 0.668, 0.3024, 0.9818], ["La", 0.2857, 0.8692, 0.9933], ["O", 0.3433, 0.0369, 0.9428], ["O", 0.9089, 0.7774, 0.9041], ["O", 0.2592, 0.5251, 0.2737], ["O", 0.8883, 0.9737, 0.1456], ["La", 0.6419, 0.8822, 0.5692], ["La", 0.4285, 0.4662, 0.7349], ["O", 0.4779, 0.0211, 0.2426], ["O", 0.6464, 0.8425, 0.1156], ["Al", 0.1578, 0.1581, 0.3948], ["O", 0.1934, 0.8618, 0.1679], ["La", 0.2743, 0.4396, 0.4633], ["Al", 0.6175, 0.5351, 0.1518], ["La", 0.7699, 0.4052, 0.7158], ["Al", 0.6268, 0.559, 0.8837], ["La", 0.3691, 0.7769, 0.5367], ["La", 0.874, 0.973, 0.3457], ["O", 0.7497, 0.3349, 0.5073], ["O", 0.938, 0.5186, 0.649], ["O", 0.1046, 0.596, 0.1215], ["O", 0.357, 0.7702, 0.3194], ["La", 0.0324, 0.3272, 0.844], ["O", 0.542, 0.7198, 0.4693], ["O", 0.6835, 0.2307, 0.7818], ["La", 0.695, 0.805, 0.9293], ["O", 0.684, 0.009, 0.9175], ["O", 0.0453, 0.7686, 0.7007], ["O", 0.8747, 0.6655, 0.1276], ["O", 0.3446, 0.3786, 0.1187], ["Al", 0.0617, 0.0555, 0.8638], ["O", 0.5762, 0.1787, 0.3861], ["O", 0.0727, 0.3223, 0.0549], ["O", 0.0758, 0.5299, 0.867], ["O", 0.1964, 0.8316, 0.4697], ["La", 0.4532, 0.2443, 0.2352], ["O", 0.5312, 0.6448, 0.8257], ["O", 0.6282, 0.3889, 0.1675], ["La", 0.8072, 0.0917, 0.7578], ["O", 0.6765, 0.5841, 0.0187], ["O", 0.4809, 0.5889, 0.1567], ["O", 0.4525, 0.9586, 0.4697], ["O", 0.8866, 0.1688, 0.3103], ["O", 0.4438, 0.4243, 0.3363]]}, "run_times": ["r²SCAN and HSE06 on the channel's crystal in our DFT code (8 atoms): 44 s on 16 vCPUs (Intel Xeon).", "melt, quench and vibrations of the glass with PET-MAD, 6 runs (100 atoms): 1,351 to 2,062 s each on 4 vCPUs (AMD EPYC).", "r²SCAN relaxation of the glass in our DFT code, 6 runs (100 atoms): 191 to 629 s each on 16 vCPUs (AMD EPYC, Intel Xeon).", "levels of the glass in our DFT code, once with HSE06 and twice with dielectric-dependent PBE0, 6 runs (100 atoms): 270 to 634 s each on 16 vCPUs (AMD EPYC, Intel Xeon).", "melt and quench of the insulator on the channel with PET-MAD, 10 runs (219 atoms): 540 to 3,823 s each on 16 vCPUs (AMD EPYC, Intel Xeon).", "r²SCAN relaxation of the stack in our DFT code, 10 runs (219 atoms): 347 to 895 s each on 16 vCPUs (AMD EPYC, Intel Xeon)."]}